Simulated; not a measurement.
{"formula": "LiGaSi2O6", "space_group": "C2/c", "property": "point defect", "of": {"defect": "Sn on Ga's site"}, "method": {"name": "HSE06 supercell at one k-point, with the atoms held where r²SCAN left them after a search in PBEsol, and corrected for its size", "program": "VASP 6.6.1, with our DFT code for the band gap and the permittivities, and pydefect 0.10.1 for the correction"}, "notes": ["Charges from +1 to −1 were calculated, in a supercell of 80 atoms whose images lie 9.6 Å apart. There, at one mean-value k-point, away from Γ, VASP relaxed eleven defect structures with PBEsol, and then, with r²SCAN, the best at each charge that the defect held. A relaxation stops, often at its first step in the second functional, once it is predicted to gain under 4 meV more in the first or 8 meV in the second, and that gain is counted. One that runs out of steps may have up to 50 meV left. The size correction (after Kumagai and Oba) uses a static permittivity of 7.3 to 9.6 by axis.", "Only the nearest neighbours are listed, so longer bonds may be left out.", "The remaining notes are on the crystal's structure and ground state.", "The gap in r²SCAN is typically 20 to 30% too narrow, by our tests."], "caution": "Some of these results are doubtful; see the notes after them.", "values": {"host_band_gap_eV": 6.51, "stable_charges": [1, -1], "transition_levels": [{"charges": "+1/-1", "above_valence_band_eV": 5.02, "below_conduction_band_eV": 1.5}]}, "structure": {"cell": {"a": 9.563, "b": 8.594, "c": 5.274, "beta": 110.34}, "sites": [["Li", "4e", 0, 0.243, 0.25], ["Ga", "4e", 0, 0.5987, 0.25], ["Si", "8f", 0.2026, 0.0912, 0.7383], ["O", "8f", 0.114, 0.4159, 0.1444], ["O", "8f", 0.133, 0.2616, 0.6707], ["O", "8f", 0.1432, -0.0034, 0.4537]], "relaxed_in": "r²SCAN", "starting_structure": "a measured one from the Crystallography Open Database"}, "ground_state": {"method": "r²SCAN", "program": "our DFT code", "energy_above_hull_meV_per_atom": 13, "magnetic_order": "none"}, "notes_on_the_results": {"notes": ["The perfect crystal gains by a distortion that a defect or a carrier set off in another calculation, so it is probably unstable at 0 K, and these numbers are for the undistorted form.", "VASP then ran HSE06 on three of the defect's structures and on the perfect cell, with the atoms held. Those are the states that were stable in r²SCAN or might become so, and the hybrid hasn't tested any other charge. The valence-band top is the perfect cell's highest level, moved by r²SCAN's step from its k-point to the true top, and the gap of 6.5 eV is HSE06's by our DFT code.", "As the Fermi level rises through the gap, the defect's charge goes from +1 to −1. (+1/−1) lies 5.02 eV above the valence-band top and 1.50 eV below the conduction-band bottom. It takes more than one electron at once (negative U), and there the charge 0 lies 0.23 eV higher.", "Counting from the valence-band top, the study from r²SCAN's energies, in the same gap, has (+1/−1) at 5.07 eV.", "At a charge of +1, it has 6 O at 2.01 to 2.11 Å, where Ga had 6 O at 1.90 to 2.09 Å. At a charge of −1, it has 6 O at 2.24 to 2.57 Å, where Ga had 6 O at 1.90 to 2.09 Å.", "HSE06 often makes so wide a gap too narrow, by a few tenths of an eV or, in the widest, by over 2 eV, so levels may lie further from one edge or both than is given, and one just inside the true gap may be missed.", "Another form of this crystal is 1 meV per atom lower, so this one may be unstable to a distortion that this supercell can't hold."], "on_the_method": {"known_error": "Twenty donors' levels were 0.13 eV from measured ones on average, but the eight deeper than 0.1 eV were 0.3 off and the worst 1.2."}}, "run_times": {"this_property": ["Our DFT code, r²SCAN single point (20 atoms, 48 k-points): 9 s on 4 vCPUs (AMD EPYC).", "Our DFT code, HSE06 single point with band energies (20 atoms, 30 k-points, bands at 1 k-point): 46 s on 16 vCPUs (AMD EPYC).", "Our DFT code, r²SCAN single point with band energies (20 atoms, 96 k-points, bands at 4 k-points): 13 s on 4 vCPUs (AMD EPYC).", "Our DFT code, r²SCAN DFPT Γ-point phonons, permittivity and Born charges with their ground state (20 atoms, 48 k-points, further k-points of its own for the field's response): 27 s on 16 vCPUs (AMD EPYC).", "pydefect, finite-size charge corrections, 12 runs: 2 to 3 s each on 4 vCPUs, summing to 29 s.", "Its runs, timed or not, include those on the perfect crystal, and the semilocal search for the defect's structures."]}}